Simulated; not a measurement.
{"formula": "HfSiO4", "space_group": "I4_1/amd", "property": "a dopant's or impurity's charge states, levels and formation energy", "of": {"defect": "Al on Hf's site"}, "series": ["Guests on Hf's site in HfSiO4 (I4_1/amd)", "Al on Hf's site in different crystals"], "results": {"r²SCAN": {"method": {"name": "r²SCAN supercell at one k-point, searched from several starting structures in PBEsol, corrected for its size, and set against HSE06's band edges, with the energies of the states that are stable or nearly so from a larger supercell of 252 atoms", "program": "VASP 6.6.1 for the supercells and the alignment of the band edges, and our DFT code for the host's permittivities, gap in HSE06 and competing phases, with our own scripts for the search, the relaxations and the size correction", "known_error": "As it's run here, 23 levels of single acceptors were 0.20 eV from measured ones on average, or 48% of their mean depth, and mostly too deep. It gave no value for 1 more, which may be the harder ones. The tests of the method as it's run here weren't blind: the calculation, and our rules for which values count, were refined after results on those cases had been seen, though nothing was fitted to them. With earlier builds and no larger supercell, a blind test missed our pass mark on 15 acceptors, whose depths were 0.20 eV from measured ones on average (75% of the mean depth), and mostly too large. Localised holes have come out as much as 0.8 eV too deep, which for Zn in Ga₂O₃ was 108% of the measured depth. Formation energies were checked only for 8 interstitial 3d metals in Si, and were 0.43 eV (16%) from measured ones on average, and mostly too low.", "formation_energies": "They are VASP's, all lowered by 0.18 eV, which is our DFT code's difference from it on single points at a charge of −1, each with its own elements. That is because VASP's PAW files here are lighter."}, "values": {"host_band_gap_in_HSE06_eV": 7.25, "stable_charges": [1, 0, -1], "transition_levels": [{"charges": "+1/0", "above_valence_band_eV": null, "below_conduction_band_eV": null}, {"charges": "0/-1", "rests_on": "the carrier's orbital in the distorted cell without it, which avoids self-interaction", "above_valence_band_eV": 1.32, "below_conduction_band_eV": 5.92, "kind": "hole localised at the defect"}], "formation_energy_with_fermi_level_at_valence_band_top_eV": {"+1": 3.19, "0": 3.57, "-1": 4.89}, "formation_energy_with_fermi_level_in_mid_gap_eV": 1.27, "growth_for_these_energies": {"favours_the_defect": "most", "chemical_potentials_from_elements_at_0_K_eV": {"Al": -6.64, "Hf": -9.45}, "in_equilibrium_with": ["O₂ gas at 1000 K and 1 bar", "solid SiO₂ from the Materials Project", "solid Al₂SiO₅ from the Materials Project"]}, "unpaired_electrons": {"+1": 0, "0": 1, "-1": 0}, "capture_of_a_carrier": {"charge_before": 0, "captures": "electron", "zero_phonon_line_eV": 5.92, "relaxation_energy_eV": 1.21, "mean_phonon_energy_meV": 74, "huang_rhys_factor": 16.5, "classical_barrier_to_nonradiative_capture_eV": 4.56, "emission_peak_if_radiative_eV": 4.71, "emission_width_at_300_K_eV": 0.75}, "further_charges_may_be_stable": true}, "bader_charges": {"method": "Bader's partition of r²SCAN's density in our DFT code, on VASP's structures and spins, in units of e. They are usually much smaller than formal charges.", "by_the_cell's_charge": {"+1": {"guest": 2.62, "atom_that_it_replaces": 2.81, "nearest_neighbours": [{"element": "O", "count": 6, "mean_charge": -1.49, "in_the_perfect_crystal": -1.53}]}, "−1": {"guest": 2.62, "atom_that_it_replaces": 2.81, "nearest_neighbours": [{"element": "O", "count": 6, "mean_charge": -1.61, "in_the_perfect_crystal": -1.53}]}}}, "second_code": {"method": "Our DFT code repeated the stable states in r²SCAN as single points on VASP's structures and spins, with its own PAW files and its own energies of the elements. It then searched each for a lower electronic state, with the spin free and the atoms held. The structures, the band edges, any change in a larger supercell and any hydrogen-like estimate are taken from the first calculation, so those aren't checked. For a localised carrier only the closed shell at its structure was repeated, since its energy is taken from that.", "levels_above_valence_band": {"(0/−1)": {"VASP_eV": 1.32, "dft_eV": 1.35, "difference_as_percent_of_the_gap": 0.4}}, "formation_energy_from_the_elements_in_mid_gap": {"VASP_eV": 4.26, "dft_eV": 4.08, "difference_as_percent": -4.3}, "search_by_charge": {"+1": "It found no state more than 0.05 eV lower.", "−1": "It found no state more than 0.05 eV lower."}}}, "HSE06": {"method": {"name": "HSE06 supercell at one k-point, with the atoms relaxed from where r²SCAN left them after a search in PBEsol, and corrected for its size, with r²SCAN's changes of energy in a larger supercell of 252 atoms", "program": "Our DFT code, after the semilocal runs in VASP 6.6.1, with our own scripts for the search, the relaxations and the size correction", "known_error": "As it's run here, 22 levels of single acceptors were 0.12 eV from measured ones on average, or 29% of their mean depth. It gave no value for 2 more, which may be the harder ones. The tests of the method as it's run here weren't blind: the calculation, and our rules for which values count, were refined after results on those cases had been seen, though nothing was fitted to them. It usually binds a localised hole less deeply than the study in r²SCAN does."}, "values": {"host_band_gap_eV": 7.25, "stable_charges": [1, -1], "transition_levels": [{"charges": "+1/-1", "above_valence_band_eV": 1.0, "below_conduction_band_eV": 6.24}], "further_charges_may_be_stable": true}}, "DD-RSH-CAM": {"method": {"name": "DD-RSH-CAM supercell at one k-point, with the atoms relaxed from where r²SCAN left them after a search in PBEsol, and corrected for its size, with r²SCAN's changes of energy in a larger supercell of 252 atoms", "program": "Our DFT code, after the semilocal runs in VASP 6.6.1, with our own scripts for the search, the relaxations and the size correction", "known_error": "As it's run here, 20 levels of single acceptors were 0.53 eV from measured ones on average, or 122% of their mean depth, and mostly too deep. We count that as a miss. It gave no value for 4 more, which may be the harder ones. The tests of the method as it's run here weren't blind: the calculation, and our rules for which values count, were refined after results on those cases had been seen, though nothing was fitted to them. Localised holes have come out over 1 eV too deep, which for Li in MgO is over 150% of the measured depth."}, "values": {"host_band_gap_eV": 8.89, "stable_charges": [1, -1], "further_charges_may_be_stable": true, "transition_levels": [{"charges": "+1/-1", "above_valence_band_eV": 2.14, "below_conduction_band_eV": 6.76}]}}}, "formation_energy_from_the_elements_in_mid_gap": {"about": "The guest comes from its element at 0 K, and any atom that it replaces returns to its own, so no compound limits their chemical potentials. The Fermi level is in the middle of HSE06's gap, and each method has its own lowest charge there. The elements have r²SCAN's structures and magnetic orders in each method, but for weak moments and moves worth under 0.05 eV, and any change that r²SCAN found in a larger supercell is added in each. Unless it's noted otherwise, the r²SCAN and rev-vdW-DF2 values are VASP's, shifted by our DFT code's difference from it on single points in r²SCAN. The HSE06 value comes from the same code and supercells as its levels, with no dispersion forces. The rev-vdW-DF2 value comes from single points in VASP on r²SCAN's structures and spins, at each charge within 0.5 eV of the lowest in r²SCAN. HSE06's and rev-vdW-DF2's formation energies haven't been checked against measurements. HSE06's value rests on elemental Hf, and a hybrid is poorly suited to a metal with partly filled d bands.", "r²SCAN": {"program": "VASP, shifted towards our DFT code", "charge": -1, "energy_eV": 4.08}, "HSE06": {"program": "our DFT code", "charge": -1, "energy_eV": 4.14, "by_charge_with_fermi_level_at_valence_band_top_eV": {"+1": 5.76, "−1": 7.76}}, "rev-vdW-DF2": {"program": "VASP, shifted towards our DFT code", "charge": -1, "energy_eV": 3.6}, "agreement": {"on_the_sign": "they agree", "spread_eV": 0.54, "spread_as_percent_of_the_mean_size": 14}}, "explaining_quantities": {"about": "These are for the first supercell, and the charges that came out stable, except those whose energy is only an estimate. Each functional relaxes from the last one's structure, and stops once it's predicted to gain under 8 meV more (16 in r²SCAN, after its first step), so distances may be a few hundredths of an Å off its own minimum, or still the last one's. One k-point can split bonds that should be equal, by as much as 6% for a soft centre in a narrow gap, and so a splitting of that size doesn't show a real distortion. A guest's move off its site may be false too. Orbitals are Kohn–Sham ones at the supercell's one k-point, which misses the band edges, and count from that functional's own valence-band top with no correction for the cell's charge, so they aren't transition levels. The nearest atoms needn't all be bonded.", "host_band_edges_on_r²SCAN's_structure_with_the_mean_potentials_aligned": {"r²SCAN": {"valence_band_top_eV": 0.0, "conduction_band_bottom_eV": 5.95}, "HSE06": {"valence_band_top_eV": -0.82, "conduction_band_bottom_eV": 6.43}}, "host_static_permittivity_in_r²SCAN_principal_values": [11.6, 11.6, 11.6], "r²SCAN": {"moments_and_shares": "within VASP's atomic spheres", "nearest_atoms_of_the_replaced_atom_Å": {"O": [2.11, 2.11, 2.11, 2.11, 2.26, 2.26, 2.26, 2.26]}, "by_charge": {"+1": {"nearest_atoms_Å": {"O": [1.88, 1.88, 1.94, 2.01, 2.04, 2.12, 2.67], "Si": [2.63]}, "guest_off_its_site_Å": 0.44, "largest_move_of_a_host_atom_Å": 0.96, "the_cell's_moment_μB": 0, "highest_filled_orbital": {"eV": 0.04, "percent_on_the_guest": 0}, "lowest_empty_orbital": {"eV": 3.22, "percent_on_the_guest": 0}}, "0": {"nearest_atoms_Å": {"O": [1.91, 2.01, 2.02, 2.03, 2.07, 2.08, 2.5], "Si": [2.69]}, "guest_off_its_site_Å": 0.33, "largest_move_of_a_host_atom_Å": 0.33, "percent_of_the_trapped_carrier_on_the_guest": 0}, "-1": {"no_atom_moved_in_this_functional": true, "nearest_atoms_Å": {"O": [1.96, 1.97, 2.06, 2.06, 2.06, 2.07, 2.64, 2.66]}, "guest_off_its_site_Å": 0.27, "largest_move_of_a_host_atom_Å": 0.17, "the_cell's_moment_μB": 0, "highest_filled_orbital": {"eV": 0.16, "percent_on_the_guest": 0}, "lowest_empty_orbital": {"eV": 5.99, "percent_on_the_guest": 0}}}}, "HSE06": {"moments_and_shares": "Hirshfeld's and Voronoi's, in our DFT code", "nearest_atoms_of_the_replaced_atom_Å": {"O": [2.12, 2.12, 2.12, 2.12, 2.26, 2.26, 2.26, 2.26]}, "by_charge": {"+1": {"nearest_atoms_Å": {"O": [1.88, 1.93, 2.0, 2.03, 2.14, 2.67], "Si": [2.62]}, "guest_off_its_site_Å": 0.46, "largest_move_of_a_host_atom_Å": 1.0, "the_cell's_moment_μB": 0, "highest_filled_orbital": {"eV": 0.05, "percent_on_the_guest": 0}, "lowest_empty_orbital": {"eV": 5.64, "percent_on_the_guest": 0}}, "-1": {"nearest_atoms_Å": {"O": [1.96, 1.97, 2.05, 2.06, 2.06, 2.07, 2.64, 2.66]}, "guest_off_its_site_Å": 0.28, "largest_move_of_a_host_atom_Å": 0.16, "the_cell's_moment_μB": 0, "highest_filled_orbital": {"eV": 0.18, "percent_on_the_guest": 0}, "lowest_empty_orbital": {"eV": 7.26, "percent_on_the_guest": 0}}}}, "DD-RSH-CAM": {"moments_and_shares": "Hirshfeld's and Voronoi's, in our DFT code", "nearest_atoms_of_the_replaced_atom_Å": {"O": [2.13, 2.13, 2.13, 2.13, 2.26, 2.26, 2.26, 2.26]}, "by_charge": {"+1": {"nearest_atoms_Å": {"O": [1.85, 1.88, 1.94, 2.01, 2.02, 2.15, 2.69], "Si": [2.61]}, "guest_off_its_site_Å": 0.47, "largest_move_of_a_host_atom_Å": 1.04, "the_cell's_moment_μB": 0, "highest_filled_orbital": {"eV": 0.05, "percent_on_the_guest": 0}, "lowest_empty_orbital": {"eV": 7.79, "percent_on_the_guest": 0}}, "-1": {"nearest_atoms_Å": {"O": [1.96, 1.97, 2.03, 2.03, 2.08, 2.09, 2.66, 2.68]}, "guest_off_its_site_Å": 0.31, "largest_move_of_a_host_atom_Å": 0.16, "the_cell's_moment_μB": 0, "highest_filled_orbital": {"eV": 0.24, "percent_on_the_guest": 0}, "lowest_empty_orbital": {"eV": 8.9, "percent_on_the_guest": 0}}}}}, "structure": {"host": {"relaxed_in": "r²SCAN", "relaxed_by": "our DFT code", "origin_choice": 2, "cell": {"a": 6.581, "c": 5.971}, "sites": [["Hf", "4a", 0, 0.75, 0.125], ["Si", "4b", 0, 0.25, 0.375], ["O", "16h", 0, 0.0654, 0.1948]], "starting_structure": "a measured one from the Crystallography Open Database"}, "defect_in_r²SCAN": {"supercell_vectors_Å": [[6.581, -6.581, 5.971], [6.581, 6.581, 5.971], [-6.581, -6.581, 5.971]], "the_16_nearest_atoms_from_the_guest_by_charge_Å": {"+1": [["O", -0.98, 0.02, 1.6], ["O", -1.71, 0.04, -0.78], ["O", 0.21, -1.93, 0.03], ["O", 0.14, 2.0, 0.01], ["O", 1.45, 0.02, 1.44], ["O", 1.6, 0.37, -1.34], ["Si", 0.29, 0.02, 2.62], ["O", 0.71, 1.08, -2.33], ["O", 0.13, -1.39, -2.5], ["Hf", -3.04, 0.03, 1.15], ["Si", 0.23, -3.18, 1.09], ["Si", 0.2, 3.23, 1.1], ["Si", 0.28, -0.17, -3.45], ["Si", -2.95, 0.01, -1.84], ["O", -3.04, -2.04, 0.7], ["O", -3.05, 2.08, 0.7]], "0": [["O", 0.01, 1.91, 0.11], ["O", -1.19, -0.07, 1.61], ["O", 1.22, -0.06, 1.61], ["O", 0.01, -2.03, 0.02], ["O", -1.95, -0.08, -0.7], ["O", 1.95, -0.09, -0.72], ["O", 0.02, 1.1, -2.25], ["Si", 0.01, -0.07, 2.69], ["O", -0.11, -1.42, -2.51], ["Si", 0.01, 3.15, 1.16], ["Si", 0.0, -0.01, -3.37], ["Si", 0.01, -3.25, 1.12], ["Hf", -3.25, -0.08, 1.16], ["Hf", 3.27, -0.08, 1.16], ["Hf", 0.01, 3.15, -1.81], ["Si", -3.18, -0.07, -1.78]], "-1": [["O", 0.0, 1.96, 0.14], ["O", 0.0, -1.97, 0.14], ["O", 1.96, -0.01, -0.65], ["O", 1.21, -0.01, 1.67], ["O", -1.96, -0.01, -0.65], ["O", -1.21, -0.01, 1.68], ["O", 0.0, -1.29, -2.3], ["O", 0.0, 1.3, -2.33], ["Si", 0.0, -0.01, 2.75], ["Si", 0.0, 0.0, -3.25], ["Si", 0.0, 3.2, 1.2], ["Si", 0.0, -3.21, 1.2], ["Hf", 3.26, -0.01, 1.22], ["Hf", -3.26, -0.01, 1.21], ["Si", 3.18, -0.01, -1.73], ["Si", -3.18, -0.01, -1.73]]}}}, "notes": {"on all the methods": ["Charges from +1 to −1 were calculated, in a supercell of 96 atoms whose images lie 11.1 Å apart. There, at one mean-value k-point, away from Γ, VASP relaxed 31 defect structures with PBEsol, and then, with r²SCAN, the best at each charge that the defect held. A relaxation stops, often at its first step in the second functional, once it is predicted to gain under 4 meV more in the first or 8 meV in the second (16 after its first step), and that gain is counted. One that runs out of steps may have up to 50 meV left. The size correction (after Kumagai and Oba) uses a static permittivity of 11.6. Of the structures in PBEsol, 16 began from random distortions, at charges of +1 and −1, and twelve of these came to no usable end. Where PBEsol left other forms near the best there, the lowest few were relaxed in r²SCAN too. That stage found no clearly lower state that is counted.", "This Al has no valence electron left to give once the defect's charge is −1, so at +1 the further holes are on the host's atoms.", "Only the nearest neighbours are listed, so longer bonds may be left out.", "Every value leaves out spin–orbit coupling, which in r²SCAN hardly changes the host's gap.", "The host was relaxed with its symmetry kept. On a coarser k-mesh that both codes took, VASP's gap with the supercell's PAW files differs from our DFT code's in HSE06 by −0.108 eV (−1.5%), and in DD-RSH-CAM by −0.195 eV (−2.2%). The conduction-band bottom is set by our DFT code's gap, so depths below it from VASP's cells would change by as much against VASP's own.", "DD-RSH-CAM's share of exact exchange comes from the electronic permittivity in r²SCAN, and wasn't made self-consistent. Fitted to the screening in the random-phase approximation on r²SCAN's bands, its inverse range is 1.49 Å⁻¹.", "The search can still miss a lower structure. In 91 settled defects of a random sample, twelve further random starting structures at each charge that they held lowered the least energy at some Fermi level by over 0.1 eV in 11, in r²SCAN's first supercell. The median of those falls was 0.4 eV (17% of the gap), and the largest 1.9 eV. Counting unstable charges too, 27 of 424 states fell by over 0.1 eV. This record's values include no such further random structures.", "To scale any error here, 0.1 eV is 1.4% of this crystal's gap in HSE06. The tests and other runs of ours that the methods' notes cite mostly used earlier builds of the programs."], "on r²SCAN": ["Aligned by the mean electrostatic potential, HSE06's valence-band top lies 0.82 eV below r²SCAN's, and its conduction-band bottom 0.48 eV above r²SCAN's, whose gap is 5.95 eV with the supercell's settings. Unless it is said below, a deep level stays put while those edges move, so its depth changes by that edge's shift.", "With r²SCAN, VASP also relaxed the states that are stable or nearly so in a larger supercell, of 252 atoms whose images lie 14.5 Å apart, and corrected them likewise. That changed their energies by −0.02 eV at +1, −0.06 eV at 0 with the hole trapped and −0.07 eV at −1. The results include those changes, while the structures and the relaxation that follows a capture are the first cell's. Any other charge takes the change of the nearest one that was repeated without a trapped carrier. Counting from the valence-band top, the first cell alone gave (+1/0) unsettled at 0.42 eV; (0/−1) at 1.33 eV.", "The level (+1/0) isn't settled, since if the localised hole comes out too deep, it comes out too near the valence band. The crossing (+1/−1) doesn't depend on that, and lies 0.85 eV above the valence-band top. At the level (0/−1) the hole is localised on a single O (one with 1 Hf and 1 Si neighbours). Its energy is taken from the orbital that it empties, in the distorted cell with that orbital filled, since r²SCAN would spread it out, and moves with the valence-band top from r²SCAN to HSE06.", "At a charge of −1, it has 6 O at 1.96 to 2.07 Å, where Hf had 8 O at 2.12 to 2.26 Å (of which 2 O are now 2.65 Å away), and lies 0.3 Å off the site. At a charge of +1, it has 6 O at 1.88 to 2.12 Å, where Hf had 8 O at 2.12 to 2.26 Å (of which 2 O are now 2.67 to 2.86 Å away), and lies 0.4 Å off the site, and one O atom has moved 1.0 Å off its site, and two O have formed a bond of 1.51 Å. At a charge of 0 the defect has the localised hole. 70% of its orbital is on one O, with 16% in all on two more O nearby. The first O's bond to Si, of 1.60 Å, lengthens by 0.06 Å, and its bond to Hf, of 2.02 Å, lengthens by 0.13 Å. The O moves 0.18 Å relative to those neighbours.", "At a charge of 0 the defect can capture an electron from the conduction-band bottom, which frees 5.92 eV. The atoms then move, by 2.6 amu^½ Å in mass-weighted distance, and give 1.21 eV to phonons, so the emission peaks at 4.71 eV. Of that relaxation, 0.34 eV is the correction for the cell's size, mostly for the ions' polarisation beyond it. The motion and its forces are only those within the cell. By the forces that set off that motion, the phonons' mean energy is 74 meV, and so the Huang–Rhys factor is 16. That makes the band 0.70 eV wide at half its height in the cold, and 0.75 eV at 300 K. The two states' parabolas cross 4.6 eV up, which is the classical barrier to capture without light. Any error in HSE06's gap passes into these energies. Stiff modes rule the phonons' mean energy, so the Huang–Rhys factor is a lower bound. The electron is taken from its band's edge, though by this method it first traps itself in this crystal, by 0.55 eV, which would lower the zero-phonon line by as much. In our tests of an earlier version of this method in GaN, emission peaks were 0.15 to 0.9 eV too low, or 4 to 26% of its gap.", "By this method a hole also traps itself in the perfect crystal, by 0.36 eV, so no more than the rest of its depth binds it to the defect.", "These numbers aren't settled, and are only for information. Counted from the valence-band top, the runs put the level (+1/0) at 0.37 eV.", "O₂ is taken as no richer than at 1000 K and 1 bar, and all else is at 0 K. With the Fermi level less than 2.35 eV below the conduction-band bottom its energy is below zero, so it would form until it had pushed the Fermi level back.", "The charge 0 may not be stable, since its hole moves with a band edge that may lie far beyond HSE06's. HSE06 often makes so wide a gap too narrow, by a few tenths of an eV or, in the widest, by over 2 eV, so levels may lie further from one edge or both than is given, and one just inside the true gap may be missed. The edges' error also passes into the formation energies of charged states, and of those with a shallow or localised carrier.", "The search didn't go past a charge of +1, at which two O are bonded to each other. Such a state can often take a further hole, so a higher charge may be stable.", "The chemical potentials rest on energies at 0 K in r²SCAN, by our DFT code, of the elements, the host and any competing phases, each relaxed within its symmetry and searched for lower magnetic states in small cells. Those phases were picked from lists of known and predicted crystals by earlier calculations and learned potentials' estimates, so one may have been missed. Unmeasured cells that seem to be only the host with a little of the guest weren't counted.", "Between the charges +1 and −1 this Al's Bader charge changes by only 0.01 e, so the carriers that make that difference probably lie mostly on the host's atoms."], "on HSE06": ["Our DFT code then relaxed the perfect cell and three of the defect's structures in HSE06, on the same lattice. The perfect cell's atoms moved by up to 0.01 Å, which gained 0.07 eV, and the defect's structures were given the same moves beforehand. The valence-band top and the gap of 7.24 eV are HSE06's by our DFT code for the crystal's own cell, whose atoms were relaxed likewise, but on a k-mesh and with its symmetry kept. That hardly changed the gap.", "At each structure's end our DFT code searched for a lower electronic state, with the net spin free. The atoms were held in that search, so it can miss a state that is lower only once they have moved. For the states that count it found none more than 0.03 eV lower.", "With r²SCAN, VASP also relaxed the states that are stable or nearly so in a larger supercell, of 252 atoms whose images lie 14.5 Å apart, and corrected them likewise. That changed their energies by −0.02 eV at +1, −0.06 eV at 0 and −0.07 eV at −1. HSE06 wasn't run in that cell, and its energies at those charges are given the same changes. Any other charge takes the change of the nearest one that was repeated without a trapped carrier. Where its own hole is spread and not trapped, that state takes the change of the one without it.", "As the Fermi level rises through the gap, the defect's charge goes from +1 to −1. (+1/−1) lies 1.00 eV above the valence-band top and 6.24 eV below the conduction-band bottom. It takes more than one electron at once (negative U), and there the charge 0 lies 0.18 eV higher.", "Counting from the valence-band top, the study from r²SCAN's energies, in the same gap, has (+1/0) unsettled at 0.37 eV; (0/−1) at 1.33 eV. That study's energy at a charge of 0 isn't plain r²SCAN's, whose self-interaction tends to spread a carrier. The trapped hole's energy is taken from its orbital, as calculated in the same structure without that carrier.", "At a charge of −1, it has 6 O at 1.96 to 2.07 Å, where Hf had 8 O at 2.12 to 2.26 Å (of which 2 O are now 2.65 Å away), and lies 0.3 Å off the site.", "The defect's own relaxation in HSE06 gained 0.06 eV at +1, 0.02 eV at 0 and 0.01 eV at −1. With self-interaction taken out, the study in r²SCAN traps a hole 1.33 eV from the valence-band top, at a charge of 0. Methods can differ by half an eV or more on such a carrier, even on one structure.", "The following capture's numbers are only for information, and aren't settled, since one of its two states isn't counted as stable. At a charge of 0 the defect can capture an electron from the conduction-band bottom, which frees 6.43 eV. The atoms then move, by 2.7 amu^½ Å in mass-weighted distance, and give 1.31 eV to phonons, so the emission peaks at 5.11 eV. Of that relaxation, 0.35 eV is the correction for the cell's size, mostly for the ions' polarisation beyond it. The motion and its forces are only those within the cell. By the forces that set off that motion, the phonons' mean energy is 75 meV, and so the Huang–Rhys factor is 18. That makes the band 0.74 eV wide at half its height in the cold, and 0.78 eV at 300 K. The two states' parabolas cross 5.0 eV up, which is the classical barrier to capture without light. Any error in HSE06's gap passes into these energies. This capture is at the level (0/−1), 0.82 eV above the valence-band top and 6.43 eV below the conduction-band bottom. That isn't among the levels above, since the state at a charge of 0 misses being stable by 0.18 eV where it comes nearest. In that state, with one unpaired electron and 68% of the atoms' spin on one O, it has 6 O at 1.91 to 2.09 Å, where Hf had 8 O at 2.12 to 2.26 Å (of which 2 O are now 2.52 to 2.89 Å away), and lies 0.3 Å off the site.", "HSE06 often makes so wide a gap too narrow, by a few tenths of an eV or, in the widest, by over 2 eV, so levels may lie further from one edge or both than is given, and one just inside the true gap may be missed.", "The search didn't go past a charge of +1, at which two O are bonded to each other. Such a state can often take a further hole, so a higher charge may be stable."], "on DD-RSH-CAM": ["Our DFT code then relaxed the perfect cell and three of the defect's structures in DD-RSH-CAM, on the same lattice. The perfect cell's atoms moved by up to 0.01 Å, which gained 0.30 eV, and the defect's structures were given the same moves beforehand. The valence-band top and the gap of 8.89 eV are DD-RSH-CAM's by our DFT code for the crystal's own cell, whose atoms were relaxed likewise, but on a k-mesh and with its symmetry kept. That narrowed the gap by 0.03 eV. DD-RSH-CAM's share of exact exchange falls from 100% at short range to 27% at long range, which is the inverse of the crystal's electronic permittivity, and is half way between at 0.3 Å. Where a band edge is made of d levels whose shell isn't full, DD-RSH-CAM's gap can be far too wide: by 1 to 3 eV in the monoxides from MnO to NiO (Liu et al., 2020, J. Phys.: Condens. Matter 32, 015502). In our tests it is 0.7 eV too wide in TiO₂, whose shell is empty, and in LiCoO₂, whose cobalt has no moment, it is 6.5 eV where HSE06 gives 4.2.", "At each structure's end our DFT code searched for a lower electronic state, with the net spin free. The atoms were held in that search, so it can miss a state that is lower only once they have moved. For the states that count it found none more than 0.03 eV lower.", "With r²SCAN, VASP also relaxed the states that are stable or nearly so in a larger supercell, of 252 atoms whose images lie 14.5 Å apart, and corrected them likewise. That changed their energies by −0.02 eV at +1, −0.06 eV at 0 and −0.07 eV at −1. DD-RSH-CAM wasn't run in that cell, and its energies at those charges are given the same changes. Any other charge takes the change of the nearest one that was repeated without a trapped carrier. Where its own hole is spread and not trapped, that state takes the change of the one without it.", "As the Fermi level rises through the gap, the defect's charge goes from +1 to −1. (+1/−1) lies 2.14 eV above the valence-band top and 6.76 eV below the conduction-band bottom. It takes more than one electron at once, but there the charge 0 lies 0.08 eV higher, so near that a negative U isn't shown.", "Counting from the valence-band top, the study from r²SCAN's energies, in HSE06's gap of 7.2 eV, has (+1/0) unsettled at 0.37 eV; (0/−1) at 1.33 eV. That puts (0/−1) 5.92 eV below HSE06's conduction-band bottom. That study's energy at a charge of 0 isn't plain r²SCAN's, whose self-interaction tends to spread a carrier. The trapped hole's energy is taken from its orbital, as calculated in the same structure without that carrier.", "At a charge of −1, it has 6 O at 1.96 to 2.09 Å, where Hf had 8 O at 2.13 to 2.26 Å (of which 2 O are now 2.67 Å away), and lies 0.3 Å off the site. At a charge of +1, it has 6 O at 1.85 to 2.15 Å, where Hf had 8 O at 2.13 to 2.26 Å (of which 2 O are now 2.69 to 2.92 Å away), and lies 0.5 Å off the site, and one O atom has moved 1.0 Å off its site, and two O have formed a bond of 1.43 Å.", "The defect's own relaxation in DD-RSH-CAM gained 0.13 eV at +1, 0.06 eV at 0 and 0.03 eV at −1. With self-interaction taken out, the study in r²SCAN traps a hole 1.33 eV from the valence-band top, at a charge of 0. Methods can differ by half an eV or more on such a carrier, even on one structure.", "The following capture's numbers are only for information, and aren't settled, since one of its two states isn't counted as stable. At a charge of 0 the defect can capture an electron from the conduction-band bottom, which frees 6.84 eV. The atoms then move, by 2.8 amu^½ Å in mass-weighted distance, and give 1.50 eV to phonons, so the emission peaks at 5.34 eV. Of that relaxation, 0.35 eV is the correction for the cell's size, mostly for the ions' polarisation beyond it. The motion and its forces are only those within the cell. By the forces that set off that motion, the phonons' mean energy is 78 meV, and so the Huang–Rhys factor is 19. That makes the band 0.80 eV wide at half its height in the cold, and 0.84 eV at 300 K. The two states' parabolas cross 4.8 eV up, which is the classical barrier to capture without light. Any error in DD-RSH-CAM's gap passes into these energies. This capture is at the level (0/−1), 2.05 eV above the valence-band top and 6.84 eV below the conduction-band bottom. That isn't among the levels above, since the state at a charge of 0 misses being stable by 0.08 eV where it comes nearest. In that state, with one unpaired electron and 80% of the atoms' spin on one O, it has 6 O at 1.90 to 2.12 Å, where Hf had 8 O at 2.13 to 2.26 Å (of which 2 O are now 2.59 to 2.92 Å away), and lies 0.4 Å off the site."]}, "run_times": ["HSE06 single point, with a search for lower states, in our DFT code, 2 runs (96 atoms): 413 to 1,810 s each on 8 vCPUs (Intel Xeon).", "HSE06 relaxation, with a search for lower states, in our DFT code, 4 runs (96 atoms): 587 to 2,003 s each on 8 vCPUs (AMD EPYC, Intel Xeon).", "HSE06 band edges of the host in our DFT code (12 atoms): 18 s on 16 vCPUs (AMD EPYC).", "HSE06 relaxation of the host's own cell in our DFT code (12 atoms): 39 s on 8 vCPUs (AMD EPYC).", "HSE06 band edges of the host in our DFT code (12 atoms): 88 s on 8 vCPUs (Intel Xeon).", "DD-RSH-CAM single point, with a search for lower states, in our DFT code, 2 runs (96 atoms): 390 to 2,568 s each on 8 vCPUs (AMD EPYC, Intel Xeon).", "DD-RSH-CAM relaxation, with a search for lower states, in our DFT code, 4 runs (96 atoms): 1,277 to 3,136 s each on 8 vCPUs (AMD EPYC, Intel Xeon).", "DD-RSH-CAM band edges of the host in our DFT code (12 atoms): 33 s on 16 vCPUs (AMD EPYC).", "DD-RSH-CAM relaxation of the host's own cell in our DFT code (12 atoms): 637 s on 8 vCPUs (Intel Xeon).", "DD-RSH-CAM band edges of the host in our DFT code (12 atoms): 148 s on 8 vCPUs (Intel Xeon).", "HSE06 single point of a reference in our DFT code, 2 runs (1 to 2 atoms): 11 to 61 s each on 8 vCPUs (AMD EPYC).", "r²SCAN single point, with a search for lower states, in our DFT code, 4 runs (96 atoms): 61 to 242 s each on 8 vCPUs (AMD EPYC, Intel Xeon).", "r²SCAN single point of a reference in our DFT code, 2 runs (1 to 2 atoms): 3 to 7 s each on 8 vCPUs (AMD EPYC)."]}